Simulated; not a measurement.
{"material": "amorphous SiO₂/largely crystalline HfO₂ with an oxide layer of 50% In and 50% Na", "family": "dipole layers between amorphous silica and largely crystalline hafnia", "design": {"dopant": "Na", "codopant": "In", "share": 50}, "added_cations_1e14_per_cm2": {"In": 3.63, "Na": 3.63}, "method": "Learned potentials made this structure. NEP89 quenched the two films, and PET-MAD relaxed them, and then, with every mass set to 25 u, melted the middle of the stack at 5000 K, held it at 3200 K for 4.5 ps, cooled it to 1400 K in 9 ps and then to 100 K, and relaxed it. r²SCAN at 500 eV (PAW, Γ point, dipole correction) then relaxed it for up to 12 steps, towards 0.12 eV/Å. Atoms tagged 0 stayed where the potentials put them, and those tagged 2 moved as one body. The undoped stacks' and crystalline oxides' values were calculated beforehand in the DFT code, with the same PAW files. A threshold shift is the vacuum step of a blank, which is the same stack with a layer of HfO₂, less this stack's.", "check_against_measurements": "This method missed its check: for six elements, differences between mean shifts were 0.32 V off, where 0.25 was allowed and predicting no change gives 0.44. That supports a large change's direction, and not its size. The other quantities are unchecked. No measured shift was compared for In. No measured shift was compared for Na.", "limits": "There is no silicon channel, gate metal or fixed charge, and the layer was put at the interface by hand. The potentials have no explicit long-range electrostatics. PET-MAD's energies favour large dipoles more than r²SCAN's do, so it probably exaggerates differences between layers. The slab's free faces can set its gap. The melt's height is fixed by an assumed volume for each oxide, which the added thickness mostly repeats.", "note": "This is one small glass. Its step scatters from glass to glass by 0.6 to 1.2 V, depending on the layer, so only the mean of many is a prediction. A state's shares are as the DFT code divides it among the atoms, and another division would give other shares.", "zero_of_the_shifts": "The blank only adds HfO₂ to HfO₂, which should shift nothing, yet its vacuum step lies 0.26 ± 0.05 V from that of the stack with no layer, for an unknown cause. So the zero of these shifts is unsure by about that much, and those from the blank were mostly more negative than the measured ones.", "threshold_shift_of_all_cells_V": {"mean": -0.918, "standard_error": 0.085, "cells": 128, "mean_from_the_stack_with_no_layer": -0.653}, "r2SCAN": {"vacuum_step_hafnia_less_silica_eV": -0.561, "slab_gap_eV": 2.776, "highest_filled_state_shares": {"O": 0.94, "Si": 0.0, "Hf": 0.04, "Na": 0.01, "In": 0.01}, "lowest_empty_state_shares": {"O": 0.54, "Si": 0.01, "Hf": 0.06, "Na": 0.03, "In": 0.36}, "threshold_shift_V": -0.932, "largest_force_left_eV_per_angstrom": 0.082, "dopants": {"In": {"effective_coordination_number": 4.38, "oxygen_bond_angstrom": 2.122, "share_of_its_oxygens_on_Si": 0.0, "share_of_its_oxygens_on_Hf": 1.0}, "Na": {"effective_coordination_number": 4.1, "oxygen_bond_angstrom": 2.359, "share_of_its_oxygens_on_Si": 0.19, "share_of_its_oxygens_on_Hf": 0.81}}, "Si_O_Si_bridges": 47, "oxygens_on_one_Si": 2, "O_O_bonds": 0}, "HSE06_on_that_structure": {"vacuum_step_hafnia_less_silica_eV": -0.634, "slab_gap_eV": 3.815}, "structure_from_the_learned_potentials": {"cell_angstrom": [10.5, 10.5, 29.0], "elements": "O Si Si O O Si Si O O Si O O Si O O O O O Si O O O O O O O O O Si O O Si O O O Si Si O O O Si O O O Si O O Si O O Si Si Si O Si O O O O Si O O Si Si Si O Si Si O O O O Hf Hf O Hf Hf O O O Hf Hf O O O O O O O O O O Hf O O O Hf Hf Hf O O O O O O Hf O Hf O O O O O O O O O Hf Hf Hf O O O Hf O O O Hf O O Hf Hf Hf O O Hf O O Hf O O Hf O Hf Na Na In O Na O Na In O O O O O In O In", "tags": "1000101111101001001100001010101011101111000010000101110001101010001001101211121122121222121222211212211122211212112222212111111212112122221111221111111111111111", "positions_angstrom": [[10.257, 0.073, 10.152], [2.773, 7.508, 6.251], [5.548, 6.995, 7.055], [3.584, 1.217, 7.996], [2.431, 2.277, 10.014], [3.217, 6.475, 8.762], [10.306, 5.088, 10.768], [2.691, 2.969, 12.478], [3.789, 10.497, 10.376], [4.26, 10.169, 11.903], [8.254, 2.529, 9.382], [2.497, 7.604, 7.851], [2.067, 1.582, 13.136], [8.548, 8.969, 6.094], [0.393, 4.509, 6.83], [0.016, 9.028, 12.33], [6.854, 7.806, 7.567], [10.115, 5.268, 9.193], [3.718, 1.383, 9.564], [4.222, 8.59, 12.106], [9.142, 8.653, 8.664], [6.147, 5.694, 6.294], [2.276, 0.732, 5.864], [8.913, 0.657, 7.631], [1.299, 4.524, 10.99], [10.33, 0.14, 5.486], [0.619, 1.113, 12.461], [8.212, 4.478, 7.537], [10.147, 10.489, 11.779], [4.796, 1.503, 5.714], [9.161, 4.087, 11.336], [2.027, 4.667, 6.784], [3.179, 6.866, 10.304], [8.594, 0.196, 12.235], [5.089, 2.177, 9.967], [0.05, 9.358, 9.084], [5.301, 3.782, 9.732], [3.235, 0.455, 12.906], [5.826, 0.1, 12.171], [1.933, 7.338, 12.399], [6.69, 4.342, 6.994], [7.545, 0.778, 5.37], [4.416, 7.71, 6.099], [2.776, 3.269, 6.374], [7.197, 0.658, 11.527], [5.593, 3.934, 8.137], [2.401, 5.958, 5.816], [9.656, 5.201, 7.646], [9.346, 6.672, 7.035], [7.296, 2.261, 11.807], [8.824, 0.057, 6.098], [2.595, 3.582, 10.969], [0.646, 7.767, 11.548], [0.855, 8.273, 10.004], [1.202, 10.078, 6.191], [2.55, 5.073, 8.272], [4.798, 6.534, 8.416], [10.128, 6.498, 11.526], [3.946, 4.349, 10.437], [6.364, 1.635, 6.127], [6.63, 4.353, 10.471], [6.475, 1.238, 7.709], [7.869, 3.336, 10.745], [3.366, 1.736, 6.481], [7.773, 1.135, 8.693], [0.888, 9.844, 7.782], [3.478, 7.129, 11.895], [8.456, 7.984, 7.359], [6.737, 3.186, 5.882], [4.3, 6.086, 12.721], [7.314, 0.222, 9.959], [1.851, 8.677, 5.598], [4.523, 10.241, 19.008], [4.584, 2.187, 23.204], [2.766, 3.752, 16.342], [8.052, 8.804, 19.371], [0.697, 2.823, 16.169], [2.833, 1.039, 23.628], [7.476, 7.261, 18.185], [1.972, 7.124, 18.747], [2.831, 10.105, 22.101], [6.336, 10.103, 22.099], [8.244, 4.704, 17.868], [4.584, 3.44, 21.622], [6.455, 4.364, 20.042], [6.336, 8.73, 23.569], [9.834, 8.729, 23.58], [8.095, 8.692, 21.618], [8.199, 2.154, 18.004], [2.832, 6.291, 23.629], [9.757, 7.542, 19.465], [4.584, 0.716, 21.813], [9.831, 4.85, 22.105], [8.083, 5.968, 21.809], [6.335, 1.038, 23.627], [2.803, 9.789, 19.952], [9.852, 0.866, 18.328], [4.583, 7.438, 23.201], [4.717, 3.748, 19.336], [1.076, 8.692, 21.618], [8.086, 3.442, 21.62], [3.878, 6.681, 16.023], [8.352, 9.94, 17.756], [5.96, 8.416, 15.663], [1.083, 0.719, 21.812], [2.83, 4.851, 22.107], [4.582, 5.965, 21.814], [1.051, 8.646, 19.478], [6.342, 9.928, 19.916], [6.335, 3.48, 23.575], [2.795, 4.412, 19.886], [8.086, 0.719, 21.809], [8.998, 9.582, 14.879], [1.762, 1.964, 14.652], [1.082, 3.441, 21.625], [2.829, 8.731, 23.569], [6.333, 6.29, 23.628], [8.086, 2.186, 23.203], [6.333, 4.852, 22.104], [8.26, 3.499, 19.494], [4.585, 8.69, 21.618], [9.897, 2.264, 19.867], [5.67, 3.222, 17.53], [5.838, 6.673, 17.019], [9.753, 10.017, 19.981], [9.834, 4.813, 19.938], [10.282, 1.0, 16.283], [8.085, 7.438, 23.2], [4.371, 0.205, 16.918], [9.829, 3.478, 23.579], [0.13, 9.28, 15.973], [7.457, 3.382, 16.381], [1.08, 7.439, 23.202], [4.651, 5.569, 18.33], [9.83, 6.286, 23.63], [9.834, 10.1, 22.103], [9.833, 1.035, 23.63], [1.081, 5.966, 21.814], [9.605, 6.198, 17.993], [4.104, 1.821, 19.039], [1.947, 9.167, 15.285], [0.954, 3.583, 19.473], [2.833, 3.48, 23.58], [1.083, 2.185, 23.207], [9.042, 1.458, 14.247], [3.648, 4.894, 14.411], [3.994, 2.172, 16.832], [1.142, 2.159, 18.07], [6.123, 6.825, 13.793], [7.036, 1.617, 15.469], [4.066, 7.198, 19.866], [2.675, 5.689, 17.426], [0.721, 9.773, 17.895], [4.686, 8.459, 18.092], [6.551, 5.256, 15.811], [0.684, 4.754, 17.692], [9.416, 3.479, 15.6], [3.792, 8.813, 16.058], [10.172, 7.394, 16.582], [7.274, 10.073, 15.874]]}, "structure_after_r2SCAN": {"cell_angstrom": [10.5, 10.5, 29.0], "elements": "O Si Si O O Si Si O O Si O O Si O O O O O Si O O O O O O O O O Si O O Si O O O Si Si O O O Si O O O Si O O Si O O Si Si Si O Si O O O O Si O O Si Si Si O Si Si O O O O Hf Hf O Hf Hf O O O Hf Hf O O O O O O O O O O Hf O O O Hf Hf Hf O O O O O O Hf O Hf O O O O O O O O O Hf Hf Hf O O O Hf O O O Hf O O Hf Hf Hf O O Hf O O Hf O O Hf O Hf Na Na In O Na O Na In O O O O O In O In", "tags": "1000101111101001001100001010101011101111000010000101110001101010001001101211121122121222121222211212211122211212112222212111111212112122221111221111111111111111", "positions_angstrom": [[10.26, 0.077, 10.132], [2.773, 7.508, 6.251], [5.548, 6.995, 7.055], [3.584, 1.217, 7.996], [2.488, 2.136, 10.108], [3.217, 6.475, 8.762], [10.34, 5.032, 10.76], [2.707, 2.89, 12.551], [3.92, 10.39, 10.312], [4.345, 10.057, 11.856], [8.251, 2.529, 9.373], [2.497, 7.604, 7.851], [2.125, 1.441, 13.136], [8.548, 8.969, 6.094], [0.393, 4.509, 6.83], [-0.03, 8.985, 12.293], [6.854, 7.806, 7.567], [10.115, 5.268, 9.193], [3.78, 1.307, 9.568], [4.339, 8.476, 12.05], [9.142, 8.653, 8.664], [6.147, 5.694, 6.294], [2.276, 0.732, 5.864], [8.913, 0.657, 7.631], [1.301, 4.388, 10.977], [10.33, 0.14, 5.486], [0.699, 1.042, 12.403], [8.212, 4.478, 7.537], [10.173, 10.467, 11.758], [4.796, 1.503, 5.714], [9.164, 4.068, 11.326], [2.027, 4.667, 6.784], [3.171, 6.782, 10.316], [8.637, 0.211, 12.241], [5.141, 2.129, 9.943], [0.05, 9.358, 9.084], [5.303, 3.741, 9.731], [3.298, 0.34, 12.835], [5.886, 0.032, 12.161], [1.98, 7.412, 12.385], [6.69, 4.342, 6.994], [7.545, 0.778, 5.37], [4.416, 7.71, 6.099], [2.776, 3.269, 6.374], [7.235, 0.635, 11.527], [5.593, 3.934, 8.137], [2.401, 5.958, 5.816], [9.656, 5.201, 7.646], [9.346, 6.672, 7.035], [7.287, 2.239, 11.793], [8.824, 0.057, 6.098], [2.616, 3.473, 11.022], [0.674, 7.753, 11.532], [0.865, 8.266, 9.986], [1.202, 10.078, 6.191], [2.55, 5.073, 8.272], [4.798, 6.534, 8.416], [10.222, 6.438, 11.528], [3.939, 4.257, 10.447], [6.364, 1.635, 6.127], [6.624, 4.331, 10.47], [6.475, 1.238, 7.709], [7.867, 3.322, 10.746], [3.366, 1.736, 6.481], [7.773, 1.135, 8.693], [0.888, 9.844, 7.782], [3.502, 7.061, 11.905], [8.456, 7.984, 7.359], [6.737, 3.186, 5.882], [4.226, 5.959, 12.744], [7.353, 0.206, 9.955], [1.851, 8.677, 5.598], [4.422, 9.862, 19.022], [4.479, 1.772, 23.228], [2.717, 3.362, 16.425], [7.952, 8.416, 19.402], [0.655, 2.439, 16.21], [2.728, 0.623, 23.653], [7.328, 6.89, 18.234], [1.828, 6.718, 18.766], [2.725, 9.689, 22.125], [6.231, 9.687, 22.124], [8.157, 4.334, 17.893], [4.478, 3.024, 21.647], [6.353, 3.961, 20.066], [6.23, 8.315, 23.594], [9.728, 8.314, 23.605], [7.989, 8.276, 21.642], [8.117, 1.78, 18.002], [2.726, 5.876, 23.654], [9.648, 7.16, 19.47], [4.478, 0.3, 21.838], [9.726, 4.434, 22.13], [7.978, 5.552, 21.834], [6.229, 0.622, 23.652], [2.695, 9.4, 19.962], [9.751, 0.482, 18.345], [4.478, 7.022, 23.225], [4.62, 3.367, 19.353], [0.97, 8.276, 21.642], [7.98, 3.026, 21.645], [3.757, 6.297, 16.049], [8.244, 9.562, 17.783], [5.84, 8.029, 15.7], [0.977, 0.303, 21.836], [2.725, 4.435, 22.132], [4.477, 5.549, 21.839], [0.943, 8.26, 19.505], [6.231, 9.535, 19.931], [6.23, 3.064, 23.6], [2.692, 4.009, 19.904], [7.98, 0.303, 21.833], [8.844, 9.222, 14.925], [1.797, 1.675, 14.67], [0.977, 3.025, 21.649], [2.724, 8.315, 23.593], [6.228, 5.874, 23.652], [7.98, 1.77, 23.227], [6.228, 4.436, 22.129], [8.155, 3.108, 19.509], [4.479, 8.274, 21.642], [9.784, 1.864, 19.89], [5.629, 2.891, 17.564], [5.734, 6.313, 17.046], [9.655, 9.63, 20.001], [9.738, 4.411, 19.96], [10.25, 0.609, 16.287], [7.98, 7.022, 23.225], [4.344, -0.185, 16.903], [9.724, 3.062, 23.603], [0.004, 8.875, 15.988], [7.393, 3.051, 16.385], [0.975, 7.023, 23.226], [4.551, 5.201, 18.372], [9.725, 5.87, 23.654], [9.728, 9.684, 22.127], [9.728, 0.619, 23.654], [0.976, 5.551, 21.838], [9.541, 5.796, 18.025], [4.044, 1.432, 19.012], [1.825, 8.764, 15.297], [0.853, 3.173, 19.508], [2.728, 3.065, 23.604], [0.977, 1.769, 23.231], [8.948, 1.039, 14.409], [3.528, 4.653, 14.391], [4.03, 1.801, 16.799], [1.042, 1.751, 18.111], [6.119, 6.488, 13.884], [6.884, 1.281, 15.5], [3.947, 6.82, 19.893], [2.587, 5.29, 17.468], [0.583, 9.349, 17.905], [4.531, 8.082, 18.111], [6.476, 4.911, 15.824], [0.594, 4.336, 17.71], [9.365, 3.086, 15.628], [3.665, 8.425, 16.091], [10.05, 6.98, 16.581], [7.115, 9.718, 15.941]]}, "run_times": ["melt and quench of 2 cells with the learned potential PET-MAD, 64 runs (160 atoms): 1,886 to 6,805 s each on 4 vCPUs (AMD EPYC, Intel Xeon).", "r²SCAN relaxation, 128 runs (160 atoms): 115 to 591 s each on 16 vCPUs (AMD EPYC, Intel Xeon).", "HSE06 single point, 4 runs (160 atoms): 429 to 851 s each on 16 vCPUs (AMD EPYC, Intel Xeon)."]}